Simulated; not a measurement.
{"formula": "K2Cd(CN)4", "space_group": "Fd-3m", "property": "the elastic constants, and the bulk, shear and Young's moduli", "method": {"name": "small strains, starting from the crystal as relaxed in PBE", "program": "our DFT code", "run_in": "PBE", "as_run": ["Our DFT code strained the relaxed crystal, in PBE."], "in_general": "The cell is strained slightly along each independent direction, its atoms are relaxed, and the elastic constants are read from the stresses, in the ground state's own method and magnetic order. The moduli are Hill's means for a dense polycrystal at 0 K. They say how a perfect crystal gives at first, and nothing of when it yields or breaks. Our DFT code, VASP or ABINIT gives the forces and stresses, and our own scripts fit the constants to them. Outside our DFT code they also relax the atoms, and they correct VASP's stress for its cutoff."}, "notes": ["Our DFT code strained the relaxed crystal, in PBE."], "structure": {"origin_choice": 2, "cell": {"a": 13.045}, "sites": [["K", "16c", 0, 0, 0], ["Cd", "8b", 0.375, 0.375, 0.375], ["C", "32e", 0.2768, 0.2768, 0.2768], ["N", "32e", 0.2251, 0.2251, 0.2251]], "relaxed_in": "PBE", "starting_structure": "a calculated one from the Materials Project"}, "values": {"bulk_modulus_in_GPa": 15, "shear_modulus_in_GPa": 3, "Young's_modulus_in_GPa": 10}, "notes_on_the_results": {"notes": ["Elastic constants in GPa (atoms relaxed under strains of about 1%): C₁₁ = 20.3, C₁₂ = 11.9, C₄₄ = 3.0.", "A polycrystal, by Hill's mean: bulk modulus 14.7 GPa, shear modulus 3.5 GPa, Young's modulus 9.6 GPa, Poisson's ratio 0.39."]}, "run_times": {"this_calculation": ["Our DFT code, PBE relaxation in a fixed cell for the elastic constants, 2 runs (22 atoms, 4×4×4 k-mesh, 4 steps): 15 to 21 s each on 16 vCPUs.", "Our DFT code, PBE relaxation in a fixed cell for the elastic constants (22 atoms, 4×4×4 k-mesh, 2 steps): 17 s on 4 vCPUs (Intel Xeon).", "Together these used 11 vCPU-minutes."]}}